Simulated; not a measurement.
{"formula": "ScRh2B2", "space_group": "I4/mmm", "property": "relaxed structure and formation energy", "method": {"name": "r²SCAN", "program": "dft", "known_error": "On alloys and other crystals with few anions or none in our tests, it missed measured formation enthalpies by 0.05 eV per atom and volumes by 1.5% on average. Its competing phases and elements may have used any of our builds. Put on one zero, their energies agreed within 0.13 meV per atom in nine of ten, but about one magnetic run in fifty ended in another state."}, "notes": ["A learned potential took the relaxation's first steps, and DFT finished it. No distortion of lower symmetry was looked for, except any that an order of spins or orbitals brings, so the crystal may be unstable against one.", "The hull is built from a list of measured and predicted phases of these elements, in the same method. Most of those were relaxed by a learned potential and then loosely by DFT, which in a few left the potential's cell as it was.", "In our tests the cohesive energies of 22 transition metals missed by 0.4 eV per atom on average, and a compound carries its elements' errors in proportion.", "The states at the Fermi level are averaged over about 0.1 eV.", "The formation energy is relative to hcp Sc (ferromagnetic in r²SCAN, unlike the real metal; the moments lower that metal by about 40 meV per Sc atom), fcc Rh and α-rhombohedral B.", "Our list of phases has no other structure of this formula, so none was compared."], "values": {"formation_energy_eV_per_atom": -0.741, "energy_above_hull_meV_per_atom": 39, "cohesive_energy_eV_per_atom": 6.2, "band_gap_eV": 0.0, "states_at_fermi_level_per_eV_per_atom": 0.36, "unenhanced_sommerfeld_coefficient_mJ_per_K2_per_mol_of_atoms": 0.85, "density_g_per_cm3": 7.57, "volume_Å3_per_atom": 11.94, "magnetic_order": "none", "dimensions_of_bonding": 3, "is_polar": false, "nearest_neighbours_Å": {"B–B": 1.89, "Rh–B": 2.21, "Sc–Rh": 2.82}, "neighbours": {"Sc": "8 Rh at 2.82 Å and 8 B at 2.83 Å [2 more B at 3.25 Å]", "Rh": "4 B at 2.21 Å, 4 Rh at 2.67 Å and 4 Sc at 2.82 Å [RhB₄ tetrahedron, angles 106 to 117°]", "B": "1 B at 1.89 Å, 4 Rh at 2.21 Å and 4 Sc at 2.83 Å"}, "shortest_distances_of_other_pairs_Å": {"Sc–Sc": 3.77}, "lowest_mixture_of_other_formulas": [{"formula": "ScRh3B", "space_group": "Pm-3m", "share_of_atoms": 0.556, "formation_energy_eV_per_atom": -0.801, "structure_is_from": "the Materials Project"}, {"formula": "Sc2RhB6", "space_group": "Pbam", "share_of_atoms": 0.4, "formation_energy_eV_per_atom": -0.787, "structure_is_from": "the Materials Project"}, {"formula": "RhB", "space_group": "P6_3/mmc", "share_of_atoms": 0.044, "formation_energy_eV_per_atom": -0.435, "structure_is_from": "the Materials Project"}], "energy_above_that_mixture_meV_per_atom": 39}, "structure": {"cell": {"a": 3.772, "c": 8.394}, "sites": [["Sc", "2a", 0, 0, 0], ["Rh", "4d", 0, 0.5, 0.25], ["B", "4e", 0, 0, 0.3872]], "relaxed_in": "r²SCAN", "before_relaxation": {"source": "a calculated one from the Open Quantum Materials Database", "space_group": "I4/mmm", "cell": {"a": 3.794, "c": 8.389}, "sites": [["Sc", "2a", 0, 0, 0], ["Rh", "4d", 0, 0.5, 0.25], ["B", "4e", 0, 0, 0.389]]}}, "notes_on_the_results": {"notes": ["No lower state came from starting with parallel or opposed spins."]}, "run_times": {"relaxation_and_ground_state": ["The learned potential PET-MAD, first guess at the structure, which DFT may not use (5 atoms): 14 s on 4 vCPUs (AMD EPYC).", "r²SCAN single point, 8 runs: from 5 s (5 atoms, 600 k-points, light settings) to 16 s (10 atoms, 300 k-points, spin-polarised, light settings) on 4 vCPUs (AMD EPYC), summing to 73 s.", "r²SCAN single point (10 atoms, 300 k-points, spin-polarised, light settings): 5 s on 16 vCPUs (AMD EPYC).", "r²SCAN relaxation, 2 runs (5 atoms): 10 s (600 k-points, 6 steps) and 15 s (1,600 k-points, 5 steps) on 4 vCPUs (AMD EPYC).", "r²SCAN single point with band energies (5 atoms, 864 k-points, bands at 301 k-points): 10 s on 4 vCPUs (AMD EPYC).", "Together these used 9.5 vCPU-minutes."]}}